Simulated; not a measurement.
{"formula": "La4SnSeS2", "space_group": "P2/m", "property": "optical response and colour of a metal", "method": {"name": "r²SCAN+rVV10", "program": "dft", "known_error": "In our tests on 21 metals, its reflectance near 633 nm missed the measured one by 4 percentage points in the median, but by 19 to 28 in copper, TiN and AuAl₂, and in an earlier test by 38 in VN."}, "notes": ["The spectrum is that of independent particles, without local fields or spin–orbit coupling. The free electrons' damping isn't calculated, but taken as 0.1 eV. The transitions between bands are smeared by 0.1 eV, and their lifetimes, which would smooth peaks and dips, are left out.", "A reflectance is a flat surface's at normal incidence, and the colour is that of its mirror reflection in daylight. They and ε are means over polarisations. The film is free-standing and has that mean ε, and the sunlight is AM1.5G. The sphere is far smaller than the wavelength, and a value for a range is a mean over photon energy.", "r²SCAN+rVV10 misplaces the f levels of La, so the transitions from or to them are unreliable.", "The lowest plasmon is taken as the first energy at which ε₁ rises through zero with an ε₂ under 2, or under 5 if that zero is sharp. The strongest peak of energy loss can lie far higher. Over 8 eV ε₁ often grazes zero, so the plasmon can be many eV wide, and another zero could have counted. Its energy hasn't been tested against measurement."], "values": {"unscreened_plasma_energy_of_free_electrons_eV": 2.95, "least_unscreened_plasma_energy_over_polarisations_eV": 2.64, "polarisation_of_plasmon_and_onset": "in the direction in which the crystal conducts best", "lowest_plasmon_eV": 11.59, "interband_onset_eV": null, "reflectance_percent": {"450 nm": 29, "550 nm": 30, "633 nm": 35, "650 nm": 36}, "permittivity_at_633_nm": {"ε1": 2.1, "ε2": 8.4}, "interband_ε2": {"0.5 eV": 33, "0.75 eV": 17, "1 eV": 8.3, "1.25 eV": 7.5, "1.5 eV": 8.8, "2 eV": 8.1, "3 eV": 6.1, "5 eV": 6.1}, "colour_CIELAB": {"L*": 63, "a*": 4, "b*": 3, "C*": 5}, "sunlight_absorbed_by_an_opaque_piece_percent": 60, "daylight_through_a_10_nm_film_percent": 51, "width_of_hyperbolic_range_eV": 0.0, "absorption_of_a_small_sphere_in_water_um2_per_um3": {"400 to 700 nm": 21, "700 to 1350 nm": 13}, "mean_interband_ε2_from_800_to_2500_nm": 13}, "structure": {"cell": {"a": 7.464, "b": 4.334, "c": 7.486, "beta": 109.63}, "sites": [["La", "2m", 0.2634, 0, 0.7515], ["La", "2n", 0.2667, 0.5, 0.2601], ["Sn", "1a", 0, 0, 0], ["Se", "1f", 0, 0.5, 0.5], ["S", "1e", 0.5, 0.5, 0], ["S", "1g", 0.5, 0, 0.5]], "relaxed_in": "r²SCAN+rVV10", "starting_structure": "a calculated one from the Alexandria database"}, "ground_state": {"method": "r²SCAN+rVV10", "program": "dft", "energy_above_hull_meV_per_atom": 34, "magnetic_order": "none"}, "notes_on_the_results": {"notes": ["The free electrons' plasma energy is 2.95 eV (3.3 at 52° from c, 2.9 at 32° from a and 2.6 along b). The plasmon is given for light polarised in the direction in which the crystal conducts best. That polarisation's ε₁ first rises through zero at 1.15 eV, but with an ε₂ of 8.7 that is too damped to count as a plasmon. The lowest zero that is sharp, or has little loss, is the plasmon at 11.59 eV.", "Up to 8 eV, the mean ε₂ of the transitions between bands has a local peak of 8.3 at 5.4 eV. For light polarised in the direction in which the crystal conducts best, the ε₂ of the transitions between bands is already over 1 at 0.3 eV, the lowest energy that is looked at, so no onset is given. A clear window, in which it stays under 1 just above the plasmon, is looked for only where the plasmon lies under 5 eV.", "At 633 nm, depending on the polarisation, the reflectance runs from 34 to 37%, a contrast of 3 points.", "Between 0.5 and 5 eV, a small sphere of it in water absorbs with its most prominent peak at 3.52 eV, where its cross-section for each volume is 32 μm² per μm³ and ε is 1.4 + 5.8i for the polarisation that absorbs most. The sphere's plasmon needs ε₁ near −3.5 and a small ε₂.", "From 1.14 eV to 1.26 eV, ε₁ is negative for one polarisation and positive for another, and that is the widest of several such stretches. But to count as hyperbolic it has to be larger in size than ε₂ in both, and no such range is 0.05 eV wide. Within that stretch it comes nearest at 1.21 eV, where ε is −1.4 + 7.1i along b and 1.4 + 8.9i at 39° from a."]}, "run_times": {"this_property": ["r²SCAN+rVV10 single point with independent-particle optics (8 atoms, 250 k-points, 155 bands, k·p interpolation between the k-points): 48 s on 16 vCPUs (AMD EPYC)."]}}